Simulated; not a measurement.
{"formula": "Mg2InBi2", "space_group": "P4/mbm", "property": "optical response and colour of a metal", "method": {"name": "r²SCAN+rVV10", "program": "dft", "known_error": "In our tests on 21 metals, its reflectance near 633 nm missed the measured one by 4 percentage points in the median, but by 19 to 28 in copper, TiN and AuAl₂, and in an earlier test by 38 in VN."}, "notes": ["The spectrum is that of independent particles, without local fields or spin–orbit coupling. The free electrons' damping isn't calculated, but taken as 0.1 eV. The transitions between bands are smeared by 0.1 eV, and their lifetimes, which would smooth peaks and dips, are left out.", "A reflectance is a flat surface's at normal incidence, and the colour is that of its mirror reflection in daylight. They and ε are means over polarisations. The film is free-standing and has that mean ε, and the sunlight is AM1.5G. The sphere is far smaller than the wavelength, and a value for a range is a mean over photon energy.", "The lowest plasmon is taken as the first energy at which ε₁ rises through zero with an ε₂ under 2, or under 5 if that zero is sharp. The strongest peak of energy loss can lie far higher. Over 8 eV ε₁ often grazes zero, so the plasmon can be many eV wide, and another zero could have counted. Its energy hasn't been tested against measurement."], "values": {"unscreened_plasma_energy_of_free_electrons_eV": 5.14, "least_unscreened_plasma_energy_over_polarisations_eV": 3.27, "polarisation_of_plasmon_and_onset": "along c", "lowest_plasmon_eV": 11.86, "interband_onset_eV": null, "reflectance_percent": {"450 nm": 69, "550 nm": 71, "633 nm": 67, "650 nm": 66}, "permittivity_at_633_nm": {"ε1": -2.8, "ε2": 39}, "interband_ε2": {"0.5 eV": 51, "0.75 eV": 27, "1 eV": 31, "1.25 eV": 32, "1.5 eV": 35, "2 eV": 39, "3 eV": 16, "5 eV": 3.8}, "plasmonic_quality_−ε1/ε2_at_633_nm": 0.07, "colour_CIELAB": {"L*": 87, "a*": -2, "b*": 0, "C*": 2}, "sunlight_absorbed_by_an_opaque_piece_percent": 33, "daylight_through_a_10_nm_film_percent": 11, "width_of_hyperbolic_range_eV": 0.0, "absorption_of_a_small_sphere_in_water_um2_per_um3": {"400 to 700 nm": 8.6, "700 to 1350 nm": 3.3}, "mean_interband_ε2_from_800_to_2500_nm": 33}, "structure": {"cell": {"a": 8.776, "c": 3.498}, "sites": [["Mg", "4g", 0.1314, 0.6314, 0], ["In", "2a", 0, 0, 0], ["Bi", "4h", 0.3346, 0.8346, 0.5]], "relaxed_in": "r²SCAN+rVV10", "starting_structure": "a calculated one from the Alexandria database"}, "ground_state": {"method": "r²SCAN+rVV10", "program": "dft", "energy_above_hull_meV_per_atom": 148, "magnetic_order": "none"}, "notes_on_the_results": {"notes": ["The free electrons' plasma energy is 5.14 eV (3.3 across c and 7.6 along c). The plasmon is given for light polarised along c, where the crystal conducts best. With the transitions between bands, the lowest plasmon lies at 11.86 eV, where that polarisation's ε₁ rises through zero and ε₂, with the free electrons' part, is 0.38.", "Up to 8 eV, the mean ε₂ of the transitions between bands has a local peak of 39 at 2.0 eV. For light polarised along c, the ε₂ of the transitions between bands is already over 1 at 0.3 eV, the lowest energy that is looked at, so no onset is given. A clear window, in which it stays under 1 just above the plasmon, is looked for only where the plasmon lies under 5 eV.", "At 633 nm, by axis, ε is 6.8 + 42i across c and −22 + 32i along c. Depending on the polarisation, it reflects 63% across c and 75% along c, a contrast of 12 points.", "The absorption of a small sphere of it in water has no strong, clear peak between 0.5 and 5 eV, but rises to 93 μm² per μm³ by 5 eV. The sphere's plasmon needs ε₁ near −3.5 and a small ε₂.", "From 0.73 eV to 2.06 eV, ε₁ is negative for one polarisation and positive for another. But to count as hyperbolic it has to be larger in size than ε₂ in both, and no such range is 0.05 eV wide. Within that stretch it comes nearest at 1.22 eV, where ε is 14 + 29i across c and −20 + 41i along c."]}, "run_times": {"this_property": ["r²SCAN+rVV10 single point with independent-particle optics (10 atoms, 224 k-points, 112-point k-mesh for the optics, 139 bands, k·p interpolation between the k-points): 1.9 min on 4 vCPUs (Intel Xeon)."]}}